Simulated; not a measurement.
{"formula": "Ni2Ir", "space_group": "Immm", "property": "magnetocrystalline anisotropy and orbital moments", "method": {"name": "r²SCAN with spin–orbit coupling, in the projected form, by second variation, summed by tetrahedra", "program": "dft", "known_error": "On 20 ferromagnetic metals in our tests, given their measured structures and orders, it had the measured easy direction for 16 and the anisotropy constant within a factor of two for 10, but another order can reverse its sign. r²SCAN has no unique form for spins that can tilt. On 60 random magnets with small cells, in the DFT code but with smearing, older PAW data and coarser k-meshes, the spin–orbit part in its multicollinear form, which we trust less, differed from the projected form's by a median of 21%, and had the other sign for 6. In the projected form, second variation came within 10% of self-consistent runs for 56 of the 58 of those that had both."}, "notes": ["The anisotropy field is 2K/M, the magnetic hardness is √(K/μ₀M²), and the bound on the energy product is for a coercivity as large as that field.", "With so heavy an element, second variation can be a third off a self-consistent result.", "The anisotropy is for 0 K, and includes the dipolar energy. We haven't tested the orbital moments against measurements.", "The remaining notes are on the crystal's structure and ground state.", "The magnetic orders were compared without spin–orbit coupling, which is strong on Ir, and can change which is lowest.", "r²SCAN can give a metal moments that are too large, or that the real one lacks, and can choose the wrong order."], "values": {"anisotropy_constant_MJ_per_m3": 19.1, "anisotropy_energy_meV_per_magnetic_atom": 1.4, "easy_axis": "c", "hard_axis": "a", "direction_is_clear_of_the_k_point_error": true, "anisotropy_field_T": 61, "magnetic_hardness_parameter": 6.27, "bound_on_the_energy_product_kJ_per_m3": 121, "spin_magnetisation_T": 0.78, "orbital_moments_μB": {"spins along c": {"Ni": 0.023, "Ir": 0.12}, "spins along b": {"Ni": 0.059, "Ir": 0.094}}}, "structure": {"cell": {"a": 2.605, "b": 3.62, "c": 7.633}, "sites": [["Ni", "4i", 0, 0, 0.3331], ["Ir", "2a", 0, 0, 0]], "relaxed_in": "r²SCAN", "starting_structure": "a calculated one from the Alexandria database"}, "ground_state": {"method": "r²SCAN", "program": "dft", "energy_above_hull_meV_per_atom": 33, "magnetic_order": "ferromagnetic"}, "notes_on_the_results": {"notes": ["Spin–orbit coupling is added to the collinear state by second variation. In r²SCAN the spin moments within atomic spheres are Ni 0.86, Ir 0.81 μB. The magnetic atoms are taken to be those of Ni and Ir.", "The easiest direction is c. Spins along b cost 1.43 meV per magnetic atom more, and along a, the hardest, 6.34. The barrier between the first two is K = 19.10 MJ/m³, to within about 0.67 from the k-points and how they are summed.", "In meV per magnetic atom, the energy along b less that along c is made of +1.34 from spin–orbit coupling in second variation with smearing, +0.09 from removing the smearing and +0.00 from the dipolar fields between the atoms (without a sample's shape). Half the change in each element's spin–orbit energy is Ni −0.78, Ir +1.93. That splits what two elements cause together equally between them, and would add up to the first part if second order were exact.", "Orbital moments are means over a site's atoms, projected on orthogonalised (Löwdin) atomic orbitals, in second variation, and positive where parallel to the atom's spin.", "The dipolar part is summed over the spin density of the run without spin–orbit coupling. It leaves out each atom's field on itself, taking an atom to be all the points that lie nearest to it.", "In its projected form, r²SCAN sees the spin density only along the direction that is being tested, so a tilt of the spins away from that direction has no exchange field.", "The finest k-mesh has 8,640 points. The directions' energies are summed on it by tetrahedra, which have no smearing but converge more slowly with the k-mesh. The density, the spin and orbital moments and the elements' shares have a Gaussian smearing of 0.1 eV. The PAW data and the cutoff, of 627 eV, are the defaults of the DFT code."]}, "run_times": {"this_property": ["r²SCAN single point (3 atoms, 1,080 k-points, spin-polarised): 10 s on 4 vCPUs (Intel Xeon).", "NumPy and SciPy, dipolar sum over the spin density: 1 s on 4 vCPUs (Intel Xeon).", "r²SCAN single point with force-theorem magnetic anisotropy, continued from the converged state (3 atoms, 1,080 k-points, 8,640-point k-mesh for the non-self-consistent bands, spin-polarised): 89 s on 4 vCPUs (Intel Xeon).", "Together these used 6.7 vCPU-minutes."]}}